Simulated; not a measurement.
{"formula": "Ba4O3", "space_group": "P-43m", "property": "electric field gradients and quadrupole couplings", "method": {"name": "r²SCAN+rVV10", "program": "dft", "known_error": "In our tests on 74 crystals, 83 quadrupole couplings of various elements lay typically 10% from the measured ones, and within 25% four times in five, though small ones can be far off."}, "notes": ["The gradients are for atoms at rest. Vzz is the tensor's principal value of largest size. A coupling is the size of eQVzz/h, for the isotope's tabulated quadrupole moment Q (Stone, IAEA, INDC(NDS)-0833, 2021)."], "caution": "The crystal's structure or ground state is in some doubt; see the notes after the results.", "structure": {"cell": {"a": 6.029}, "sites": [["Ba", "4e", 0.2673, 0.2673, 0.2673], ["O", "3c", 0, 0.5, 0.5]], "relaxed_in": "r²SCAN+rVV10", "starting_structure": "a calculated one from the Alexandria database"}, "values": {"sites": {"Ba": {"Vzz_1e21_V_per_m2": 17.6, "asymmetry": 0.0, "isotope": "137Ba", "quadrupole_coupling_size_MHz": 100, "highest_NQR_line_MHz": 50.2}, "O": {"Vzz_1e21_V_per_m2": 0.7, "asymmetry": 0.0, "Vzz_axis": "along ⟨100⟩", "isotope": "17O", "quadrupole_coupling_size_MHz": 0.433, "highest_NQR_line_MHz": 0.13}}}, "ground_state": {"method": "r²SCAN+rVV10", "program": "dft", "energy_above_hull_meV_per_atom": 123, "magnetic_order": "none"}, "notes_on_the_results": {"notes": ["Among the atoms of O, Vzz lies along 3 different directions.", "By Löwdin's projections, O's p orbital along the axis of Vzz holds 1.63 electrons, and the two across it 1.67 each on average. These counts move charge from anions to cations, so they compare only between sites with like neighbours, and to about 0.03 electron. In our tests an imbalance of under 0.2 electron followed the gradient poorly.", "The remaining notes are on the crystal's structure and ground state.", "Another structure of this formula, one from Alexandria in space group R-3m, lies 79 meV per atom below the crystal.", "In r²SCAN+rVV10, a gap as narrow as this crystal's is often half the real one, or less."]}, "run_times": {"this_property": ["r²SCAN+rVV10 single point with electric field gradients (7 atoms, 256 k-points): 10 s on 4 vCPUs (AMD EPYC).", "r²SCAN+rVV10 single point (7 atoms, 256 k-points): 10 s on 4 vCPUs (AMD EPYC).", "Together these used 80 vCPU-seconds."]}}